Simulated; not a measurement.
{"material": "amorphous Ge₂₇In₁₅Te₅₈", "nominal_atomic_percent": {"Ge": 27.0, "In": 15.0, "Te": 58.0}, "how_its_cells_were_made": "A learned potential (a NEP) cooled 6 melts of about 100 atoms (starting temperature 1200 K) at 0.7 to 2.1 K/ps, under 0.3 GPa, and another, PET-MAD, annealed them. VASP, in r²SCAN+rVV10 without spin, then relaxed each glass's atoms and volume at 0 K. The melts were cooled under a load, which was chosen to bring six trial glasses near their measured densities. So fast a quench leaves more disorder than a real glass has, and the composition may really crystallise or unmix.", "cell": "Number 4 of 6. One cell's values scatter about the glass's.", "atoms_in_the_cell": {"Ge": 28, "In": 16, "Te": 60}, "structure": {"method": "A learned potential's quench, last relaxed in r²SCAN+rVV10 by our DFT code.", "cubic_cell_side_angstrom": 15.117, "positions_angstrom": {"Ge": [[6.18, 13.6, 4.47], [12.17, 0.99, 10.1], [6.16, 13.21, 11.6], [2.41, 3.53, 4.32], [2.5, 12.86, 9.91], [12.04, 9.05, 6.93], [14.3, 7.25, 9.24], [9.82, 7.74, 6.66], [9.32, 0.51, 12.33], [11.62, 12.66, 10.22], [2.08, 11.28, 5.88], [8.45, 10.55, 9.37], [9.48, 12.16, 13.45], [14.8, 3.14, 7.92], [3.68, 13.61, 12.05], [0.35, 5.36, 1.68], [12.41, 8.7, 0.72], [3.22, 0.68, 13.49], [1.62, 9.63, 1.85], [5.29, 11.62, 7.64], [3.14, 3.24, 13.52], [4.11, 5.02, 7.99], [8.35, 14.82, 4.03], [5.98, 8.3, 12.68], [9.44, 11.25, 5.06], [14.2, 11.19, 4.08], [5.79, 2.53, 1.97], [1.16, 1.05, 10.73]], "In": [[1.45, 9.59, 12.24], [8.52, 0.44, 8.44], [8.95, 6.25, 13.74], [11.43, 4.41, 0.82], [13.56, 1.61, 1.84], [12.11, 5.3, 4.28], [6.4, 6.11, 5.16], [2.82, 6.24, 11.22], [4.83, 10.56, 3.52], [14.94, 0.45, 5.54], [6.2, 2.26, 6.44], [5.37, 6.14, 1.04], [11.67, 12.78, 1.64], [14.98, 13.2, 12.59], [11.88, 9.14, 11.6], [6.47, 14.73, 15.0]], "Te": [[14.14, 2.78, 10.47], [10.92, 6.83, 2.17], [4.55, 1.67, 4.25], [7.22, 11.75, 2.78], [2.2, 10.25, 9.55], [9.19, 9.9, 11.95], [11.95, 14.41, 8.15], [8.17, 1.06, 1.71], [2.36, 11.97, 13.68], [12.27, 14.59, 12.22], [5.76, 4.03, 14.11], [0.84, 0.91, 3.0], [9.88, 2.33, 10.28], [0.55, 0.72, 13.51], [6.81, 4.75, 7.59], [7.47, 12.76, 6.76], [3.38, 13.46, 7.49], [0.15, 7.66, 0.51], [6.62, 5.72, 11.94], [6.76, 12.08, 13.98], [3.84, 8.07, 2.59], [10.73, 11.23, 7.66], [0.47, 5.61, 7.62], [14.13, 3.8, 15.11], [11.36, 2.8, 3.19], [0.02, 13.68, 9.8], [14.63, 12.78, 6.15], [10.61, 5.23, 6.62], [3.15, 3.52, 10.87], [13.88, 10.56, 13.07], [1.72, 1.61, 7.4], [8.41, 7.87, 8.89], [14.66, 9.58, 8.13], [7.26, 8.07, 0.01], [5.66, 10.71, 10.1], [2.78, 4.31, 1.69], [7.2, 4.76, 2.79], [11.93, 9.88, 4.21], [5.8, 0.98, 8.87], [2.86, 12.52, 3.59], [8.13, 8.33, 4.76], [6.58, 0.86, 12.41], [10.16, 10.71, 0.54], [3.57, 5.95, 5.48], [10.73, 13.61, 4.26], [3.43, 7.76, 13.56], [0.11, 6.95, 11.65], [12.9, 2.29, 6.41], [14.41, 12.17, 1.72], [3.85, 14.91, 0.77], [4.56, 9.59, 6.21], [11.71, 7.13, 13.65], [14.92, 5.4, 4.2], [8.97, 13.53, 10.44], [4.28, 7.4, 9.19], [9.51, 3.56, 14.18], [11.69, 7.22, 9.52], [11.64, 0.15, 0.41], [8.93, 1.62, 5.8], [0.71, 9.15, 4.36]]}}, "density": {"method": "The volume that VASP's r²SCAN+rVV10 gave after the learned potential's quench.", "known_error": "It was about 4% under the measured density in 32 chalcogenide glasses and films.", "g_per_cm3": 5.54}, "thermal_conductivity": {"method": "Calculated by the harmonic theory of Allen and Feldman, in r²SCAN+rVV10 without spin, by our plane-wave PAW DFT code. That relaxed the cell's atoms again at its volume, to 0.003 eV/Å, and found its force constants by perturbation theory, at 300 eV and Γ. They were interpolated to 4×4×4 wavevectors. The long-ranged forces of the Born charges are left out in this cell, where the filled and empty levels at that k-point, which may be a defect's, lie within 0.5 eV, and the levels there are smeared by 0.05 eV. A mode's diffusivity sums its couplings to the others by the heat flux, and we gave that sum's delta function a Gaussian's standard deviation of 0.31 meV, which is four spacings of the lower half of the modes. The modes have Bose–Einstein statistics, and the structure is frozen at every temperature. Anharmonicity, the long free paths of sound waves, any electrons' heat and a film's interfaces are left out.", "known_error": "It usually reads low, and it failed its check on changes. For about 35 chalcogenide glasses and films at room temperature, it gave a median of about 0.75 of the measured value, and 0.6 to 1.15 for eight in ten. Most bulk selenides read about 0.7, as did Ge₂Sb₂Te₅, the best-measured film, while one laboratory's films and two Te-rich glasses mostly read high. It followed the changes among bulk Ge–Ga–Se glasses, but among like tellurides it did worse than assuming none. Other temperatures are unchecked, and many such glasses soften or crystallise below 600 K.", "at_300_k_w_per_m_k": 0.15, "along_x_y_and_z_at_300_k_w_per_m_k": [0.169, 0.147, 0.132], "by_temperature_w_per_m_k": {"100 K": 0.14, "150 K": 0.146, "200 K": 0.148, "250 K": 0.149, "300 K": 0.15, "400 K": 0.15, "500 K": 0.15, "600 K": 0.151}}, "notes_on_the_results": {"remarks": ["3 of the 6 melts showed Bragg peaks at first, and ended amorphous only when cooled again, faster."]}, "run_times": ["r²SCAN+rVV10 relaxation, perturbation theory and Allen–Feldman sums in our DFT code (104 atoms): 2,890 s on 16 vCPUs (AMD EPYC)."]}